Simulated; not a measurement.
{"reaction": "Zr(SiCl3)(NMe2)3 → Zr(NMe2)3 + SiCl3", "what": "Loss of SiCl3 from tris(dimethylamido)(trichlorosilyl)zirconium as a radical, in the gas", "ligands": {"SiCl3": "trichlorosilyl", "NMe2": "dimethylamido"}, "about": "Each species is calculated as one uncharged molecule in vacuum, in its lowest form found, whatever its form in a real solid, liquid or vapour. Molecules are chosen to fill series, and some have never been made.", "series": ["Loss of SiCl3 from M(SiCl3)(NMe2)3 as a radical, in the gas", "Loss of X from Zr(NMe2)3X as a radical, in the gas"], "method": {"program": "The DFT code, in Gaussian basis sets, with all electrons and scalar relativity (X2C).", "structures": "Shapes, conformers and spins were searched with the learned potential OrbMol-v2. The lowest few of each spin were then relaxed in PBE0-D3(BJ), which also gave the harmonic vibrations. That used x2c-TZVPPall on C and H, and the energies' basis on other atoms.", "energies": "Single points on those structures, each with a search for lower electronic states, in x2c-TZVPPall (quadruple zeta from K on) with added diffuse functions, and with no counterpoise correction. Open shells are unrestricted, and so is a singlet where that lowers it. Each species has the spin that is lowest in ωB97M-V, which is the main method. ωB97M(2) is a double hybrid. Its second-order term can fail badly for a partly filled d shell, above all in the first row.", "CCSD(T)": "On restricted Hartree–Fock orbitals, in x2c-TZVPPall, plus MP2's change on going to x2c-QZVPPall with added diffuse functions. Hf to Hg instead have cc-pwCVTZ-PP and cc-pwCVQZ-PP, with core potentials. The valence is correlated, with any shells just under it, and the rest is frozen. It isn't extrapolated to a complete basis.", "thermal_terms": "An ideal gas at 1 bar, of rigid rotors with PBE0-D3(BJ)'s unscaled harmonic vibrations. The entropy of modes under about 100 cm⁻¹ is damped by Grimme's formula. Only one conformer counts, so entropies and free energies of floppy molecules are rough. All the methods share these terms, and the spin–orbit shift.", "charges_and_bond_orders": "Intrinsic charges and spin populations come from the DFT code's own form of intrinsic atomic orbitals, and bond orders are Wiberg–Mayer indices in similar orbitals.", "spin_orbit_coupling": "Its shift is that of self-consistent two-component PBE0, in a triple-zeta basis with spin–orbit core potentials on heavy atoms. A light degenerate radical has its first-order lowering instead, and a free F, Cl or Br atom has its hydride's shift plus that lowering (an atom's from the DFT code's built-in PBE atom)."}, "check_against_measurements": "This reaction counts as unchecked, as the check had too few cases like it. On 30 measured transition metals' bond enthalpies (nearly all to F, Cl or methyl, and none of them to Zr or Hf), ωB97M-V is off by a mean of 18 kJ/mol (4.8%), and passes the marks that were set beforehand.", "check_of_the_search": "Of 139 random reactions that were searched again, with 2.5 times the effort and other random starts, 0 of 263 species and 2 of 32 saddles came out over 4 kJ/mol lower. The largest fall in a barrier was 41 kJ/mol (13%). The reaction enthalpies moved by a mean of 0.1 kJ/mol (0.04%). That leaves out 1 whose repeat hadn't ended.", "products_less_reactants": {"enthalpy_at_298_K_kJ_per_mol": {"ωB97M-V": 330.3, "PBE0-D3(BJ)": 316.1, "r²SCAN-D4": 300.9, "ωB97M(2)": 330.8, "CCSD(T)": 328.6}, "agreement": "The 5 values agree on its sign. They span 30 kJ/mol, or 9% of ωB97M-V's.", "its_parts_kJ_per_mol": {"ωB97M-V electronic energy": 337.6, "spin–orbit shift": 0.0, "PBE0-D3(BJ) zero-point energy": -6.0, "heating to 298 K": -1.3}, "PBE0-D3(BJ)_entropy_at_298_K_J_per_mol_K": 190, "ωB97M-V_Gibbs_energy_at_1_bar_kJ_per_mol": {"298 K": 274, "500 K": 233, "700 K": 192}, "D3(BJ)_dispersion's_part_of_PBE0's_value_kJ_per_mol": 27.3}, "the_broken_bond_in_PBE0-D3(BJ)": {"ligand": "SiCl3", "distances_Å": {"Zr–Si": 2.754}, "bond_order": 0.67, "relaxed_force_constant_N_per_m": 97, "ligand's_intrinsic_charge_e": -0.47, "ligand's_Bader_charge_e": -0.64, "electronic_energy_to_part_the_unrelaxed_fragments_kJ_per_mol": 342, "their_relaxation_afterwards_kJ_per_mol": {"the rest": -6, "the ligand": -13}}, "ceilings_on_the_rate": {"method": "A rough ceiling, as no path was searched: the equilibrium constant, times the rate at which the two products would rejoin if every collision of hard spheres 5 Å across did so, and at most kT/h. A barrier to rejoining, a change of spin or the need to line up makes the real rate lower, perhaps by powers of ten. It's the forward rate alone, in the high-pressure limit, so a small molecule at a reactor's pressure can be far slower, and a surface far faster. The rates aren't checked against measurements, and an error of 10 kJ/mol changes one 8-fold at 300 °C. The methods share their entropies, whose error can be tenfold too, and isn't in the spread.", "200 °C": {"log10_of_the_rate_per_s": {"ωB97M-V": -16.7, "PBE0-D3(BJ)": -15.1, "r²SCAN-D4": -13.4, "ωB97M(2)": -16.7, "CCSD(T)": -16.5}, "spread_across_methods_in_powers_of_ten": 3.3, "in_ωB97M-V": {"set_by": "the products' parting", "ΔH_kJ_per_mol": 328, "log10_of_the_prefactor_of_exp(−ΔH/RT)_per_s": 19.5}}, "300 °C": {"log10_of_the_rate_per_s": {"ωB97M-V": -10.3, "PBE0-D3(BJ)": -9.0, "r²SCAN-D4": -7.6, "ωB97M(2)": -10.3, "CCSD(T)": -10.1}, "spread_across_methods_in_powers_of_ten": 2.7, "in_ωB97M-V": {"set_by": "the products' parting", "ΔH_kJ_per_mol": 326, "log10_of_the_prefactor_of_exp(−ΔH/RT)_per_s": 19.5}}, "400 °C": {"log10_of_the_rate_per_s": {"ωB97M-V": -5.8, "PBE0-D3(BJ)": -4.7, "r²SCAN-D4": -3.5, "ωB97M(2)": -5.8, "CCSD(T)": -5.6}, "spread_across_methods_in_powers_of_ten": 2.3, "in_ωB97M-V": {"set_by": "the products' parting", "ΔH_kJ_per_mol": 324, "log10_of_the_prefactor_of_exp(−ΔH/RT)_per_s": 19.4}}}, "species": [{"species": "Zr(SiCl3)(NMe2)3", "name": "tris(dimethylamido)(trichlorosilyl)zirconium", "formula": "C6H18Cl3N3SiZr", "spin": "singlet", "starts_relaxed": {"by the learned potential": 32, "by DFT, until clearly higher": 1}, "in_PBE0-D3(BJ)": {"bonds_to_the_centre": [{"ligand": "SiCl3", "count": 1, "distances_Å": {"Zr–Si": 2.754}, "bond_order": 0.67, "relaxed_force_constant_N_per_m": 97, "ligand's_intrinsic_charge_e": -0.47}, {"ligand": "NMe2", "count": 3, "distances_Å": {"Zr–N": 2.017}, "bond_order": 1.07, "relaxed_force_constant_N_per_m": 310, "ligand's_intrinsic_charge_e": -0.23}], "angles_degrees": {"N–Zr–N": [116], "N–Zr–Si": [101, 102]}, "centre's_charge_e": {"intrinsic": 1.17, "Bader": 2.21}, "dipole_moment_D": 6.51, "highest_filled_level_eV": -6.64, "orbital_gap_eV": 5.66, "zero_point_energy_kJ_per_mol": 658.5, "entropy_at_298_K_J_per_mol_K": 656, "strongest_harmonic_infrared_bands_[cm⁻¹,km/mol]": [[515, 321], [973, 300], [1294, 127], [2990, 326], [3035, 139]], "atoms_Å": "Zr 0.000 0.000 0.000; Cl 3.525 2.049 0.118; Si 1.913 1.482 1.316; Cl 2.788 0.497 2.935; Cl 1.201 3.271 2.121; C 1.241 -2.456 0.855; N 1.003 -1.712 -0.364; C 1.593 -2.332 -1.521; H 0.776 -3.450 0.829; H 0.838 -1.923 1.727; H 2.314 -2.582 1.045; H 2.682 -2.418 -1.419; H 1.196 -3.343 -1.676; H 1.382 -1.752 -2.421; C -1.976 -1.121 2.262; N -1.461 -0.103 1.386; C -2.088 1.185 1.593; H -1.817 -0.864 3.317; H -3.056 -1.262 2.118; H -1.491 -2.079 2.070; H -1.626 1.955 0.960; H -1.967 1.530 2.627; H -3.161 1.164 1.360; C 0.743 1.192 -2.517; N -0.377 1.168 -1.600; C -1.453 2.030 -2.010; H 0.470 0.810 -3.510; H 1.143 2.206 -2.636; H 1.573 0.579 -2.143; H -1.128 3.076 -2.075; H -1.839 1.743 -2.997; H -2.283 1.976 -1.303"}}, {"species": "Zr(NMe2)3", "name": "tris(dimethylamido)zirconium", "formula": "C6H18N3Zr", "spin": "doublet", "⟨S²⟩_in_ωB97M-V": 0.752, "starts_relaxed": {"by the learned potential": 32, "by DFT, until clearly higher": 1}, "in_PBE0-D3(BJ)": {"bonds_to_the_centre": [{"ligand": "NMe2", "count": 3, "distances_Å": {"Zr–N": 2.038}, "bond_order": 1.01, "relaxed_force_constant_N_per_m": 280, "ligand's_intrinsic_charge_e": -0.32}], "angles_degrees": {"N–Zr–N": [120]}, "centre's_charge_e": {"intrinsic": 0.97, "Bader": 1.82}, "centre's_intrinsic_spin_population": 1.06, "dipole_moment_D": 0.15, "highest_filled_level_eV": -3.89, "orbital_gap_eV": 3.01, "zero_point_energy_kJ_per_mol": 639.4, "entropy_at_298_K_J_per_mol_K": 526, "strongest_harmonic_infrared_bands_[cm⁻¹,km/mol]": [[549, 135], [982, 383], [1288, 153], [2968, 727], [3006, 228]], "atoms_Å": "Zr 0.000 0.000 0.000; C 1.768 2.464 -0.883; N 0.737 1.900 -0.054; C 0.171 2.877 0.843; H 2.158 1.722 -1.584; H 1.389 3.305 -1.481; H 2.613 2.841 -0.289; H 0.935 3.313 1.503; H -0.584 2.424 1.495; H -0.311 3.705 0.303; C -2.217 -1.719 1.071; N -1.838 -0.353 0.808; C -2.877 0.574 1.168; H -1.401 -2.409 0.830; H -3.095 -2.025 0.484; H -2.457 -1.877 2.132; H -3.108 0.536 2.243; H -2.591 1.600 0.924; H -3.810 0.362 0.627; C 2.380 -1.300 -1.291; N 0.989 -1.499 -0.965; C 0.509 -2.780 -1.409; H 2.557 -1.315 -2.376; H 3.017 -2.074 -0.840; H 2.740 -0.338 -0.911; H -0.555 -2.899 -1.192; H 0.632 -2.901 -2.495; H 1.046 -3.610 -0.926"}}, {"species": "SiCl3", "name": "trichlorosilyl radical", "formula": "Cl3Si", "smiles": "Cl[Si](Cl)Cl", "spin": "doublet", "⟨S²⟩_in_ωB97M-V": 0.752}], "run_times": ["search over shapes, conformers and spins, with the learned potential OrbMol-v2, 3 runs (4 to 32 atoms): 11 to 577 s each on 4 vCPUs (AMD EPYC).", "PBE0-D3(BJ) relaxations and vibrations, in the DFT code, 2 runs (28 to 32 atoms): 262 to 683 s each on 16 vCPUs (AMD EPYC).", "single points in four functionals, with PBE0's charges and bond orders, in the DFT code, 2 runs (28 to 32 atoms): 202 to 226 s each on 16 vCPUs (AMD EPYC).", "PBE0-D3(BJ) relaxations and vibrations, in the DFT code (4 atoms): 72 s on 4 vCPUs (AMD EPYC).", "single points in four functionals, with PBE0's charges and bond orders, in the DFT code (4 atoms): 17 s on 4 vCPUs (AMD EPYC).", "PBE0 single points without and with spin–orbit coupling, in the DFT code (32 atoms): 41 s on 16 vCPUs (AMD EPYC).", "CCSD(T) in a triple-zeta basis, and MP2 in a quadruple-zeta one, in the DFT code, 2 runs (28 to 32 atoms): 81 to 113 s each on one H200.", "PBE0 single points without and with spin–orbit coupling, in the DFT code (28 atoms): 133 s on 8 vCPUs (AMD EPYC).", "PBE0 single points without and with spin–orbit coupling, in the DFT code (4 atoms): 14 s on 4 vCPUs (AMD EPYC).", "CCSD(T) in a triple-zeta basis, and MP2 in a quadruple-zeta one, in the DFT code (4 atoms): 16 s on 8 vCPUs (AMD EPYC).", "PBE0-D3(BJ) single points of the two unrelaxed fragments, in the DFT code (28 atoms): 32 s on 8 vCPUs (AMD EPYC)."]}